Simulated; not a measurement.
{"formula": "KTl2CuCl5", "space_group": "I4cm", "property": "electric field gradients and quadrupole couplings", "method": {"name": "r²SCAN+U+rVV10 (U = 3 eV on Cu)", "program": "dft", "known_error": "In our tests on 74 crystals, none a known magnet or with a U, 83 quadrupole couplings lay typically 10% from the measured ones, but small ones can be far off, and in four salts with nearly degenerate d orbitals Fe's Mössbauer splittings were mostly 1.6 to 3 times too large."}, "notes": ["The gradients are for atoms at rest. Vzz is the tensor's principal value of largest size. A coupling is the size of eQVzz/h, for the isotope's tabulated quadrupole moment Q (Stone, IAEA, INDC(NDS)-0833, 2021). A site's number counts its element's sites in the structure's order.", "Spin–orbit coupling is left out, which can move the gradients at and beside Tl. In our tests it moved some heavy elements' by next to nothing, and Bi's in Bi₂Se₃ by over half.", "We haven't compared a gradient at Tl with measurement, so the known error doesn't cover it.", "The gradients are those of the magnetic state, whose order, uneven filling of the orbitals or slight distortion can give a site a gradient or an asymmetry that the structure's symmetry forbids. Where it makes a site's atoms differ, the largest is given. An NQR line leaves out the hyperfine field of that order, which would split it.", "The remaining notes are on the crystal's structure and ground state.", "In our tests on five chlorides and bromides, the gap in r²SCAN with a U was up to 1.5 eV too narrow.", "r²SCAN+U+rVV10 can choose the wrong magnetic order, or give one to a crystal that really has none.", "Where Cu is beyond divalent, the gap and the moments can be false: r²SCAN with a U gave both to LaCuO₃, whose films are paramagnetic metals (Wang et al., arXiv:2504.07369, 2025).", "With a U, an order of the d orbitals can distort a crystal far more than it really does."], "caution": "The crystal's structure or ground state is in some doubt; see the notes after the results.", "structure": {"cell": {"a": 8.085, "c": 14.572}, "sites": [["K", "4a", 0, 0, 0], ["Tl", "8c", 0.1571, 0.6571, 0.2456], ["Cu", "4b", 0.5, 0, 0.4956], ["Cl", "4a", 0, 0, 0.2455], ["Cl", "8c", 0.151, 0.651, 0.8999], ["Cl", "8c", 0.1561, 0.6561, 0.5943]], "relaxed_in": "r²SCAN+U+rVV10 (U = 3 eV on Cu)", "starting_structure": "a calculated one from the Alexandria database"}, "values": {"sites": {"K": {"Vzz_1e21_V_per_m2": 0.25, "asymmetry": 0.01, "isotope": "39K", "quadrupole_coupling_size_MHz": 0.364, "highest_NQR_line_MHz": 0.182}, "Tl": {"Vzz_1e21_V_per_m2": -9.91, "asymmetry": 0.49}, "Cu": {"Vzz_1e21_V_per_m2": -19.9, "asymmetry": 0.18, "Vzz_axis": "at right angles to c", "isotope": "63Cu", "quadrupole_coupling_size_MHz": 106, "highest_NQR_line_MHz": 53.2}, "Cl1": {"Vzz_1e21_V_per_m2": -4.02, "asymmetry": 0.01, "isotope": "35Cl", "quadrupole_coupling_size_MHz": 7.94, "highest_NQR_line_MHz": 3.97}, "Cl2": {"Vzz_1e21_V_per_m2": 14.2, "asymmetry": 0.03, "isotope": "35Cl", "quadrupole_coupling_size_MHz": 28.1, "highest_NQR_line_MHz": 14.1}, "Cl3": {"Vzz_1e21_V_per_m2": 7.2, "asymmetry": 0.4, "isotope": "35Cl", "quadrupole_coupling_size_MHz": 14.2, "highest_NQR_line_MHz": 7.3}}}, "ground_state": {"method": "r²SCAN+U+rVV10", "program": "dft", "energy_above_hull_meV_per_atom": 37, "magnetic_order": "antiferromagnetic"}, "notes_on_the_results": {"notes": ["By Löwdin's projections, Cu's d orbitals hold 9.45 electrons, and dxy + dx²−y² − (dxz + dyz)/2 − dz² is −0.50, with z along the axis of Vzz. These counts move charge from anions to cations, so they compare only between sites with like neighbours, and to about 0.03 electron. A positive imbalance makes Vzz more positive, but uneven p orbitals, which aren't counted, often outweigh it.", "The remaining notes are on the crystal's structure and ground state.", "The crystal's relaxation began in space group I4/mcm with 18 atoms in the primitive cell, and didn't keep that symmetry.", "The electrons with a U may settle in several states, and this is the lowest that a search found in this cell.", "The ground state's band edges weren't searched for again with spin–orbit coupling, so its gap with that may be too wide."]}, "run_times": {"this_property": ["r²SCAN+U+rVV10 single point with electric field gradients (36 atoms, 108 k-points, spin-polarised): 2.7 min on 16 vCPUs (Intel Xeon).", "r²SCAN+U+rVV10 single point (36 atoms, 108 k-points, spin-polarised): 5.7 min on 16 vCPUs (Intel Xeon).", "Together these used 2.2 vCPU-hours."]}}